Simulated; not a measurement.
{"formula": "C14H10CdN2O5", "space_group": "P2/c", "property": "refractive index and optical absorption", "method": {"name": "r²SCAN+rVV10 by independent particles, moved to HSE06's gap, without excitons, local fields, phonons or spin–orbit coupling", "program": "dft", "known_error": "In our tests on 54 crystals with direct gaps over 1.2 eV, it missed the refractive index measured below the gap by 3% on average, while Abbe numbers were about a quarter too high, and absorption near the edge was often only half the measured."}, "notes": ["Local fields, which are strong in a molecule or a molecular ion, would lower the index most along its bonds, and can halve the birefringence, though they hardly changed a carbonate's.", "The onsets share the error of HSE06's gap. In our tests on 150 semiconductors to which it gave 1 to 4 eV, HSE06 missed the measured gap by 0.3 eV on average, and was up to about 1 eV too narrow in ionic ones.", "Coordinates of k are in the reciprocal axes of the conventional cell.", "The remaining notes are on the crystal's structure and ground state.", "The gap in r²SCAN+rVV10 is typically 20 to 30% too narrow, by our tests."], "caution": "The crystal's structure or ground state is in some doubt; see the notes after the results.", "structure": {"cell": {"a": 14.823, "b": 6.337, "c": 6.66, "beta": 91.03}, "sites": [["N", "4g", 0.4957, 0.0985, 0.0053], ["H", "4g", 0.0379, 0.1013, 0.1717], ["H", "4g", 0.1847, 0.0426, 0.9674], ["H", "4g", 0.3044, 0.3752, 0.6641], ["H", "4g", 0.3373, 0.1129, 0.4283], ["H", "4g", 0.4567, 0.4707, 0.121], ["Cd", "2e", 0, 0.6566, 0.25], ["C", "4g", 0.1459, 0.4435, 0.0917], ["C", "4g", 0.2355, 0.3435, 0.0694], ["C", "4g", 0.2445, 0.1347, 1.0035], ["C", "4g", 0.3122, 0.4638, 0.1132], ["C", "4g", 0.3293, 0.0473, 0.9815], ["C", "4g", 0.397, 0.3779, 0.0895], ["C", "4g", 0.4062, 0.1692, 0.0252], ["O", "2e", 0, 0.0066, 0.25], ["O", "4g", 0.0736, 0.3342, 0.0684], ["O", "4g", 0.1421, 0.364, 0.6378]], "relaxed_in": "r²SCAN+rVV10", "starting_structure": "a measured one from the Crystallography Open Database"}, "values": {"refractive_index_at_long_wavelengths": 1.91, "electronic_permittivity": 3.63, "refractive_index_at_589_nm": 2.02, "refractive_index_at_589_nm_by_polarisation": {"nearly perpendicular to the ab plane": 1.58, "along b": 2.08, "at 4° from a": 2.32}, "birefringence_at_long_wavelengths": 0.573, "birefringence_at_589_nm": 0.739, "abbe_number": 8.8, "onset_of_direct_absorption_at_1_per_μm_eV": 3.09, "onset_above_band_gap_eV": 0.23, "onset_of_direct_absorption_at_10_per_μm_eV": 3.47, "direct_absorption_at_589_nm_per_μm": 0, "efficiency_of_an_ideal_solar_cell_0.5_μm_thick_by_direct_absorption_percent": 3.1}, "ground_state": {"method": "r²SCAN+rVV10", "program": "dft", "energy_above_hull_meV_per_atom": 224, "magnetic_order": "none"}, "notes_on_the_results": {"notes": ["Every transition is moved up by 1.11 eV, which makes the least direct gap 2.99 eV, as in HSE06. The band gap in HSE06 is 2.86 eV, and without phonons nothing is absorbed between the two.", "The transition across r²SCAN+rVV10's least direct gap, at the zone-boundary point k = (0.5, 0.5, 0), is forbidden or nearly so: its Kane energy 2|p|²/m is under 0.01 eV. The first transition at that point whose mean Kane energy is 1 eV or more lies 0.56 eV higher.", "Some polarisation reaches 1 per μm at 3.06 eV, and at 3.95 eV all of them do, a spread of 0.89 eV. The first polarisation lies along b and the last nearly perpendicular to the ab plane, 90° apart. In between, the strongest absorption falls back to 0.71 per μm, at 3.40 eV.", "Up to 10 eV, the mean ε₂, smoothed by 0.1 eV, has peaks of 8.0 at 3.8 eV, 3.8 at 6.6 eV and 1.6 at 8.6 eV.", "Sunlight (AM1.5G) offers 2.7 mA/cm² above the band gap of 2.86 eV, of which a film 500 nm thick on a mirror, with no reflection at its front, absorbs 1.3 by direct transitions. With only the radiative loss of a perfect absorber with that gap, a film's efficiency would be 3.1%.", "The remaining notes are on the crystal's structure and ground state.", "Its volume ends 6% smaller than in the measured structure from which it began."]}, "run_times": {"this_property": ["HSE06 single point with band energies (64 atoms, 18 k-points, bands at 6 k-points): 33 s on 32 vCPUs (AMD EPYC).", "r²SCAN+rVV10 single point with independent-particle optics (64 atoms, 32 k-points, 16-point k-mesh for the optics, 279 bands, k·p interpolation between the k-points): 47 s on 16 vCPUs (AMD EPYC).", "r²SCAN+rVV10 single point with independent-particle optics (64 atoms, 32 k-points, 1 k-point for the optics, 83 empty bands): 30 s on 16 vCPUs (AMD EPYC).", "Together these used 38 vCPU-minutes."]}}